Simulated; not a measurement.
{"formula": "Si5O(PO4)6", "space_group": "R-3", "property": "Seebeck coefficient against doping and temperature", "of": {"carriers": "electrons"}, "method": {"name": "Boltzmann equation at a constant relaxation time, on HSE06's bands with spin–orbit coupling, as our own script fitted them to its levels and r²SCAN's", "program": "The DFT code and BoltzTraP2 26.3.1", "known_error": "In our only tests with gaps over 1 eV in r²SCAN, on three oxides and TiCoSb, whose gaps reach 2.2 eV, it fell short of all 14 measured coefficients, typically by a third. Our checks add no k-points between the lines that a note describes, so a value can occasionally be off by several times what they show, above all where many bands cross near an edge, as in a supercell."}, "notes": ["Each mass is that of one parabolic band with as many electrons and the same conductivity or Seebeck coefficient.", "The values without an axis are for grains of all orientations side by side.", "While one sign of carrier conducts, the coefficient depends on how the relaxation time changes with energy, and not on its length. The second set of values has scattering in proportion to the density of states, which in doped crystals missed measurements by more, nearly always falling short, and sometimes had the wrong sign.", "The highest power factor is sought among the dopings of 10¹⁷ to 10²¹ per cm³ that give the coefficient the carriers' own sign, and leave the Fermi level within 0.5 eV of the gap.", "Doping only moves the Fermi level in the static crystal's bands, which is crude at 10²¹ per cm³. Phonon drag and polarons are left out, and whether the crystal can be so doped or so heated isn't calculated.", "The remaining notes are on the crystal's structure and ground state.", "The gap in r²SCAN is typically 20 to 30% too narrow, by our tests."], "caution": "Some of these results are doubtful; see the notes after them.", "structure": {"cell": {"a": 7.868, "c": 24.196}, "sites": [["Si", "3a", 0, 0, 0], ["Si", "6c", 0, 0, 0.1799], ["Si", "6c", 0, 0, 0.4342], ["P", "18f", 0.0191, 0.2856, 0.9075], ["O", "3b", 0, 0, 0.5], ["O", "18f", 0.0206, 0.8188, 0.4101], ["O", "18f", 0.0647, 0.2092, 0.9593], ["O", "18f", 0.0804, 0.8742, 0.7783], ["O", "18f", 0.0828, 0.87, 0.1374]], "relaxed_in": "r²SCAN", "starting_structure": "a calculated one from the Materials Project"}, "values": {"net_doping_per_cm3": [1e+18, 1e+19, 1e+20, 1e+21], "seebeck_coefficient_microvolt_per_K": {"300 K": [-415, -223, -74, null], "600 K": [-505, -309, -132, null], "900 K": [-558, -361, -175, null]}, "seebeck_coefficient_with_scattering_by_density_of_states_microvolt_per_K": {"300 K": [-371, -183, -49, null], "600 K": [-459, -264, -95, null], "900 K": [-510, -313, -132, null]}, "seebeck_coefficient_by_axis_microvolt_per_K": {"a": {"300 K": [-415, -223, -74, null], "600 K": [-505, -309, -132, null], "900 K": [-558, -361, -175, null]}, "c": {"300 K": [-415, -224, -74, null], "600 K": [-505, -309, -132, null], "900 K": [-558, -361, -175, null]}}, "conductivity_over_relaxation_time_1e18_per_ohm_m_s": {"300 K": [0.051, 0.51, 4.9, null], "600 K": [0.05, 0.5, 4.9, null], "900 K": [0.049, 0.49, 4.7, null]}, "conductivity_over_relaxation_time_by_axis_1e18_per_ohm_m_s": {"a": {"300 K": [0.052, 0.52, 5.0, null], "600 K": [0.051, 0.51, 4.9, null], "900 K": [0.05, 0.49, 4.8, null]}, "c": {"300 K": [0.049, 0.49, 4.7, null], "600 K": [0.048, 0.48, 4.7, null], "900 K": [0.047, 0.47, 4.6, null]}}, "fermi_level_above_the_conduction_band_bottom_eV": {"300 K": [-0.06, 0.01, 0.14, null], "600 K": [-0.17, -0.05, 0.12, null], "900 K": [-0.31, -0.13, 0.09, null]}, "conductivity_mass_in_electron_masses": {"300 K": [0.55, 0.55, 0.57, null], "600 K": [0.56, 0.57, 0.58, null], "900 K": [0.58, 0.58, 0.59, null]}, "seebeck_mass_in_electron_masses": {"300 K": [0.54, 0.54, 0.55, null], "600 K": [0.55, 0.55, 0.55, null], "900 K": [0.55, 0.55, 0.55, null]}, "highest_power_factor_over_relaxation_time_1e10_W_per_m_K2_s": {"300 K": 3.1, "600 K": 8.5, "900 K": 15}, "doping_at_that_power_factor_per_cm3": {"300 K": 4e+19, "600 K": 1e+20, "900 K": 2e+20}, "seebeck_coefficient_at_that_power_factor_microvolt_per_K": {"300 K": -131, "600 K": -135, "900 K": -138}, "gap_of_these_bands_eV": 7.84}, "ground_state": {"method": "r²SCAN", "program": "dft", "energy_above_hull_meV_per_atom": 0, "magnetic_order": "none"}, "notes_on_the_results": {"notes": ["The bands are r²SCAN's, corrected by a fit to HSE06's own levels at 34 k-points. Near the edges the fit misses a point that is left out of it by about 1 meV, on average.", "The bands have a gap of 7.84 eV, against a gap of 6.69 eV in r²SCAN with spin–orbit coupling.", "Within 0.3 eV of their bottom, the conduction bands have minima at Γ (one valley).", "The sums count the calculated bands' states within 1.2 eV of the band edges, with BoltzTraP2's limit on the Fermi function's argument (fd._FD_XMAX) set to 60. For the second set, our script finds the mean squared velocity at each energy in bins of 0.005 meV, on up to eight randomly shifted k-meshes.", "BoltzTraP2 interpolated the bands from 233 k-points that symmetry leaves distinct, and misses further points near the edges by about 2 meV. The crystal's lattice planes lie up to 8.1 Å apart, so each k-point near a band edge was put on a line of 16 across the zone, at right angles to those planes. As a check, the sums were repeated with lines of half as many, and with a Fourier series that is smoother from one line to the next, each time with other random shifts. That changes the given tables of Seebeck coefficients and conductivities by 1% or less, with a coefficient's size taken as at least 86 μV/K and at most 500.", "A null Seebeck coefficient at one doping is where the Fermi level would lie over 0.5 eV beyond the gap, which wasn't calculated."]}, "run_times": {"this_property": ["r²SCAN+SOC single point with band energies, 4 runs (36 atoms, 25 k-points): from 14 s (bands at 4 k-points) to 62 s (bands at 52 k-points) on 16 vCPUs (AMD EPYC), summing to 2.2 min.", "Gaussian-process model of a hybrid's correction to the bands, 3 runs: 1 to 2 s each on 4 vCPUs (Intel Xeon), summing to 4 s.", "HSE06+SOC single point with band energies, 5 runs (36 atoms, 16 k-points, bands at 6 k-points, light settings): 96 s to 2.4 min each on 32 vCPUs (AMD EPYC), summing to 10 min.", "r²SCAN+SOC single point with band energies, 3 runs (36 atoms, 25 k-points): from 94 s (bands at 57 k-points) to 2.0 min (bands at 58 k-points) on 16 vCPUs (Intel Xeon), summing to 5.6 min.", "BoltzTraP2, band interpolation and Boltzmann transport, 3 runs (36 atoms, 15 bands): from 15 s (169 irreducible k-points) to 18 s (233 irreducible k-points) on 4 vCPUs (AMD EPYC), summing to 49 s.", "BoltzTraP2, band interpolation and search for valleys (36 atoms, 15 bands, 66 irreducible k-points): 1 s on 4 vCPUs (AMD EPYC).", "Together these used 7.6 vCPU-hours."]}}